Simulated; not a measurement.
{"formula": "Sc3S", "space_group": "Cmcm", "property": "electric field gradients and quadrupole couplings", "method": {"name": "r²SCAN", "program": "dft", "known_error": "In our tests on 74 crystals, none a known magnet or with a U, 83 quadrupole couplings lay typically 10% from the measured ones, but small ones can be far off, and in four salts with nearly degenerate d orbitals Fe's Mössbauer splittings were mostly 1.6 to 3 times too large."}, "notes": ["The gradients are for atoms at rest. Vzz is the tensor's principal value of largest size. A coupling is the size of eQVzz/h, for the isotope's tabulated quadrupole moment Q (Stone, IAEA, INDC(NDS)-0833, 2021). A site's number counts its element's sites in the structure's order.", "The gradients are those of the magnetic state, whose order, uneven filling of the orbitals or slight distortion can give a site a gradient or an asymmetry that the structure's symmetry forbids. Where it makes a site's atoms differ, the largest is given. An NQR line leaves out the hyperfine field of that order, which would split it."], "caution": "Some of these results are doubtful; see the notes after them.", "structure": {"cell": {"a": 3.534, "b": 10.901, "c": 8.306}, "sites": [["Sc", "4c", 0, 0.072, 0.25], ["Sc", "8f", 0, 0.3593, 0.0495], ["S", "4c", 0, 0.7578, 0.25]], "relaxed_in": "r²SCAN", "starting_structure": "a calculated one from the Alexandria database"}, "values": {"sites": {"Sc1": {"Vzz_1e21_V_per_m2": 3.48, "asymmetry": 0.43, "Vzz_axis": "along b", "isotope": "45Sc", "quadrupole_coupling_size_MHz": 18.5, "highest_NQR_line_MHz": 3.89}, "Sc2": {"Vzz_1e21_V_per_m2": 1.27, "asymmetry": 0.29, "Vzz_axis": "along c", "isotope": "45Sc", "quadrupole_coupling_size_MHz": 6.78, "highest_NQR_line_MHz": 1.44}, "S": {"Vzz_1e21_V_per_m2": -2.4, "asymmetry": 0.27, "isotope": "33S", "quadrupole_coupling_size_MHz": 4.02, "highest_NQR_line_MHz": 2.04}}}, "ground_state": {"method": "r²SCAN", "program": "dft", "energy_above_hull_meV_per_atom": 71, "magnetic_order": "antiferromagnetic", "kind_of_order_is_decided_in_this_method": false}, "notes_on_the_results": {"notes": ["At S, a coarser mesh of k-points may change the gradient by up to a quarter, or by 0.04 × 10²¹ V/m² where it is small.", "The remaining notes are on the crystal's structure and ground state.", "The magnetic order is undecided, since the lowest states are too close to rank with confidence. DFT often gives a metal weak moments that the real one lacks, so this one's may not be real."]}, "run_times": {"this_property": ["r²SCAN single point with electric field gradients, 2 runs (8 atoms, spin-polarised): 76 s (1,176 k-points) and 2.0 min (2,430 k-points) on 16 vCPUs (AMD EPYC)."]}}